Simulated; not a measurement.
{"formula": "MgFe6P4", "space_group": "P-6m2", "property": "relaxed structure and formation energy", "method": {"name": "r²SCAN", "program": "dft", "known_error": "On magnetic metals in our tests, it missed measured formation enthalpies by 0.08 eV per atom and volumes by 2% on average. Its competing phases and elements may have used one too. Put on one zero, their energies agreed within 0.13 meV per atom in nine of ten, but about one magnetic run in fifty ended in another state."}, "notes": ["A learned potential took the relaxation's first steps, and DFT finished it. No distortion of lower symmetry was looked for, except any that an order of spins or orbitals brings, so the crystal may be unstable against one.", "The hull is built from a list of measured and predicted phases of these elements, in the same method. Most of those were relaxed by a learned potential and then loosely by DFT, which in a few left the potential's cell as it was.", "In our tests the cohesive energies of 22 transition metals missed by 0.4 eV per atom on average, and a compound carries its elements' errors in proportion.", "The states at the Fermi level are averaged over about 0.1 eV.", "A label such as Fe1 counts that element's sites, in the structure's order.", "The formation energy is relative to hcp Mg, ferromagnetic bcc Fe and black P (measured enthalpies usually start from red P or else from white P, which lies higher).", "Our list of phases has no other structure of this formula, so none was compared.", "r²SCAN puts the magnetic metals Cr, Fe and Co too low in energy beside many of their compounds, so one that has been made can seem unstable, most of all where that element is among its competing phases. In our tests, the formation energies of CoSb, Co₂P, Zr₂Co, HfCo₂, FeGe, FeSi and Cr₃Si lay about 0.1 to 0.2 eV per atom above measured ones, but those of Pt's alloys with Cr or Fe (CrPt₃, FePt, FePt₃ and Fe₃Pt) lay about as far below.", "r²SCAN can give a metal moments that are too large, or that the real one lacks, and can choose the wrong order."], "caution": "Some of these results are doubtful; see the notes after them.", "values": {"formation_energy_eV_per_atom": -0.375, "energy_above_hull_meV_per_atom": 41, "cohesive_energy_eV_per_atom": 4.31, "band_gap_eV": 0.0, "states_at_fermi_level_per_eV_per_atom": 0.44, "unenhanced_sommerfeld_coefficient_mJ_per_K2_per_mol_of_atoms": 1.05, "density_g_per_cm3": 6.08, "volume_Å3_per_atom": 12.01, "magnetic_order": "ferrimagnetic", "kind_of_order_is_decided_in_this_method": false, "net_moment_μB_per_formula_unit": 5.83, "dimensions_of_bonding": 3, "is_polar": false, "nearest_neighbours_Å": {"Fe–P": 2.23, "Mg–P": 2.67}, "neighbours": {"Mg": "6 P at 2.67 Å and 6 Fe at 2.86 Å [MgP₆ trigonal prism]", "Fe1": "5 P (4 at 2.37 and 1 at 2.39 Å) and 6 Fe (2 at 2.64 and 4 at 2.68 Å)", "Fe2": "4 P (2 at 2.23 and 2 at 2.29 Å), 6 Fe (4 at 2.68 and 2 at 2.74 Å) and 2 Mg at 2.86 Å [FeP₄ tetrahedron, angles 93 to 113°]", "P1": "9 Fe (6 at 2.29 and 3 at 2.39 Å)", "P2": "6 Fe (2 at 2.23 and 4 at 2.37 Å) and 2 Mg at 2.67 Å"}, "shortest_distances_of_other_pairs_Å": {"Mg–Mg": 3.31}, "lowest_mixture_of_other_formulas": [{"formula": "Fe3P", "space_group": "I-4", "share_of_atoms": 0.485, "formation_energy_eV_per_atom": -0.264, "structure_is_from": "the Materials Project"}, {"formula": "FeP", "space_group": "Pnma", "share_of_atoms": 0.364, "formation_energy_eV_per_atom": -0.45, "structure_is_from": "the Materials Project"}, {"formula": "Mg3P2", "space_group": "Ia-3", "share_of_atoms": 0.151, "formation_energy_eV_per_atom": -0.824, "structure_is_from": "the Materials Project"}], "energy_above_that_mixture_meV_per_atom": 41}, "structure": {"cell": {"a": 6.785, "c": 3.313}, "sites": [["Mg", "1a", 0, 0, 0], ["Fe", "3j", 0.5368, 0.4632, 0], ["Fe", "3k", 0.1987, 0.8013, 0.5], ["P", "1c", "1/3", "2/3", 0], ["P", "3k", 0.8213, 0.1787, 0.5]], "relaxed_in": "r²SCAN", "before_relaxation": {"source": "a calculated one, made by putting other elements into a structure from the Materials Project or the Crystallography Open Database and relaxing it with the learned potential PET-OMat", "space_group": "P-6m2", "cell": {"a": 6.629, "c": 3.344}, "sites": [["Mg", "1a", 0, 0, 0], ["Fe", "3j", 0.5388, 0.4612, 0], ["Fe", "3k", 0.2004, 0.7996, 0.5], ["P", "1c", "1/3", "2/3", 0], ["P", "3k", 0.8154, 0.1846, 0.5]]}}, "notes_on_the_results": {"notes": ["Through its 6 P, Mg shares faces with 2 Mg, edges with 12 Fe, and corners with 12 Fe. Through its 5 P, Fe1 shares edges with 2 Mg and 8 Fe, and corners with 4 Mg and 12 Fe (Fe–P–Fe 120 to 134°). Through its 4 P, Fe2 shares edges with 2 Mg and 6 Fe, and corners with 14 Fe (Fe–P–Fe 93 to 140°).", "The relaxed crystal is itself among the listed phases, one built by analogy with a form of MgCo₆P₄.", "The magnetic order is undecided, since the lowest states are too close to rank with confidence.", "A non-collinear magnetic order, of which none was calculated, is likely to be lower.", "In its magnetic order, a distortion strains the crystal by up to 1.1% and shifts atoms by up to 0.09 Å, which is averaged out in the structure that is given."]}, "run_times": {"relaxation_and_ground_state": ["The learned potential PET-OMat, first guess at the structure, which DFT may not use (11 atoms): 13 s on 4 vCPUs (Intel Xeon).", "r²SCAN single point, 28 runs: from 9 s (11 atoms, 432 k-points, light settings) to 2.6 min (11 atoms, 672 k-points, spin-polarised) on 4 vCPUs, summing to 20 min.", "r²SCAN single point, 12 runs (spin-polarised): from 8 s (11 atoms, 396 k-points, light settings) to 40 s (22 atoms, 480 k-points) on 16 vCPUs, summing to 3.0 min.", "r²SCAN single point, 3 runs (22 atoms, spin-polarised): from 3 s (216 k-points, light settings) to 4 s (360 k-points) on one H100 GPU, summing to 12 s.", "r²SCAN relaxation, 4 runs (spin-polarised): from 16 s (11 atoms, 396 k-points, 7 steps) to 48 s (11 atoms, 396 k-points, 8 steps) on 16 vCPUs (AMD EPYC), summing to 2.3 min.", "r²SCAN relaxation, 10 runs (spin-polarised): from 24 s (11 atoms, 396 k-points, 8 steps) to 6.2 min (22 atoms, 144 k-points, 11 steps) on 4 vCPUs, summing to 18 min.", "r²SCAN single point (22 atoms, 216 k-points, spin-polarised, light settings): 10 min on one H100 GPU.", "r²SCAN single point (11 atoms, 432 k-points, spin-polarised, light settings): 34 s on 16 vCPUs (AMD EPYC).", "r²SCAN single point with band energies (11 atoms, 660 k-points, bands at 289 k-points, spin-polarised): 3.0 min on 4 vCPUs (Intel Xeon 6975P-C).", "Together these used 4.3 vCPU-hours and 11 min of an H100."]}}